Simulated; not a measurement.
{"series": "A molecule breaks one of a surface atom's bonds (the proton's relay: none; the surface: Si(111), with one H on each top Si atom; the site: 1; the bond: to *Si (a back bond); the atom's end groups: H₂(OH); the atom's bonds to the solid: 1; the added atom: Si)", "what_changes": "the etchant", "about": "These values are gathered from the members' own records, and the series may have further members that aren't given here. A pair of members is compared in the methods that have both. The methods disagree on it if two put it in opposite orders, each by more than any stated margin, and it's otherwise too close to tell if one is within that margin. Signs are counted likewise. A percentage is null where the mean size is within the margin. Agreement between methods doesn't show that they're right.", "quantities": [{"quantity": "the barrier from the lowest earlier minimum on the surface to the saddle, in eV", "methods_and_checks": ["Plane-wave PAW DFT on slabs in VASP 6.6.1, with no zero-point terms. A learned potential proposed the structures, r²SCAN+rVV10 converged them, and any other method is a single point on those. Where 17 saddles from the same search were set against experiments, mostly for small molecules on silicon and metals, r²SCAN+rVV10's energy from the gas was off by 0.38 eV on average (70% of their mean size), and too low in 16. Against seven measured activation energies of eliminations from silanes, halodisilanes and germanes in the gas, r²SCAN+rVV10 with zero-point terms was off by 0.18 eV on average (8%), and missed our mark on the changes between like reactions (0.28 eV off, or about 100% of their mean size). On those molecules ωB97M-V (7%) and CCSD(T) (5%) met our marks. The highest step of one atom's removal didn't predict the measured activation energies of eight whole etches of Si and SiO₂, and missed our mark. Three of those, all by halogens or their atoms, had a stage for which no path to a stable product was found, and the other five were off by 0.8 eV on average (about 80%). These checks, and any counts of repeated searches, are from calculations in our DFT code, another code. The quickest 26 of 28 steps that were searched afresh in both codes had the same sort of outcome, though in one a search found only a part of the path. Their r²SCAN+rVV10 barriers and other energies differed by a mean 0.018 eV (under 2%), and by at most 0.05 eV but for two reaction energies (0.13 and 0.28 eV), whose searches probably found different products. The other 2 weren't compared. RPBE has no dispersion term, so can put a state that dispersion binds, as it does a large adsorbed molecule, far too high. The methods' agreement is therefore also counted without it. A value “on a cluster” is a hybrid's on the slab, corrected to the named method on a cluster that is cut from it, and so isn't independent of that hybrid's."], "members": [{"member": "HCl", "r²SCAN+rVV10": 1.39, "CCSD(T) on a cluster": 1.69, "HSE06-D3(BJ)": 1.51, "rev-vdW-DF2": 1.33, "RPBE": 1.61, "ωB97M-V on a cluster": 1.61}, {"member": "H₂O", "r²SCAN+rVV10": 1.35, "CCSD(T) on a cluster": 1.51, "HSE06-D3(BJ)": 1.38, "rev-vdW-DF2": 1.34, "RPBE": 1.45, "ωB97M-V on a cluster": 1.4}], "agreement": {"margin": 0.03, "all methods but CCSD(T) on a cluster and RPBE and ωB97M-V on a cluster": {"on_each_member's_sign": {"agree": 2, "disagree": 0}, "on_each_pair's_order": {"agree": 0, "disagree": 0, "too_close_to_tell": 1}}, "all methods": {"on_each_member's_sign": {"agree": 2, "disagree": 0}, "on_each_pair's_order": {"agree": 0, "disagree": 0, "too_close_to_tell": 1}}, "HSE06-D3(BJ) against r²SCAN+rVV10": {"on_each_member's_sign": {"agree": 2, "disagree": 0}, "on_each_pair's_order": {"agree": 1, "disagree": 0}, "mean_difference": 0.075, "mean_absolute_difference_as_percent_of_the_mean_size": 5.5, "mean_absolute_difference_in_changes_between_members_as_percent_of_their_mean_size": 225.0}, "rev-vdW-DF2 against r²SCAN+rVV10": {"on_each_member's_sign": {"agree": 2, "disagree": 0}, "on_each_pair's_order": {"agree": 0, "disagree": 0, "too_close_to_tell": 1}, "mean_difference": -0.035, "mean_absolute_difference_as_percent_of_the_mean_size": 2.6, "mean_absolute_difference_in_changes_between_members_as_percent_of_their_mean_size": 125.0}, "CCSD(T) on a cluster against r²SCAN+rVV10": {"on_each_member's_sign": {"agree": 2, "disagree": 0}, "on_each_pair's_order": {"agree": 1, "disagree": 0}, "mean_difference": 0.23, "mean_absolute_difference_as_percent_of_the_mean_size": 16.8, "mean_absolute_difference_in_changes_between_members_as_percent_of_their_mean_size": 350.0}, "RPBE against r²SCAN+rVV10": {"on_each_member's_sign": {"agree": 2, "disagree": 0}, "on_each_pair's_order": {"agree": 1, "disagree": 0}, "mean_difference": 0.16, "mean_absolute_difference_as_percent_of_the_mean_size": 11.7, "mean_absolute_difference_in_changes_between_members_as_percent_of_their_mean_size": 300.0}, "ωB97M-V on a cluster against r²SCAN+rVV10": {"on_each_member's_sign": {"agree": 2, "disagree": 0}, "on_each_pair's_order": {"agree": 1, "disagree": 0}, "mean_difference": 0.135, "mean_absolute_difference_as_percent_of_the_mean_size": 9.9, "mean_absolute_difference_in_changes_between_members_as_percent_of_their_mean_size": 425.0}}}, {"quantity": "the largest rise on the whole way from the reactants to the products, any desorption included, in eV", "methods_and_checks": ["Plane-wave PAW DFT on slabs in VASP 6.6.1, with no zero-point terms. A learned potential proposed the structures, r²SCAN+rVV10 converged them, and any other method is a single point on those. Where 17 saddles from the same search were set against experiments, mostly for small molecules on silicon and metals, r²SCAN+rVV10's energy from the gas was off by 0.38 eV on average (70% of their mean size), and too low in 16. Against seven measured activation energies of eliminations from silanes, halodisilanes and germanes in the gas, r²SCAN+rVV10 with zero-point terms was off by 0.18 eV on average (8%), and missed our mark on the changes between like reactions (0.28 eV off, or about 100% of their mean size). On those molecules ωB97M-V (7%) and CCSD(T) (5%) met our marks. The highest step of one atom's removal didn't predict the measured activation energies of eight whole etches of Si and SiO₂, and missed our mark. Three of those, all by halogens or their atoms, had a stage for which no path to a stable product was found, and the other five were off by 0.8 eV on average (about 80%). These checks, and any counts of repeated searches, are from calculations in our DFT code, another code. The quickest 26 of 28 steps that were searched afresh in both codes had the same sort of outcome, though in one a search found only a part of the path. Their r²SCAN+rVV10 barriers and other energies differed by a mean 0.018 eV (under 2%), and by at most 0.05 eV but for two reaction energies (0.13 and 0.28 eV), whose searches probably found different products. The other 2 weren't compared. RPBE has no dispersion term, so can put a state that dispersion binds, as it does a large adsorbed molecule, far too high. The methods' agreement is therefore also counted without it. A value “on a cluster” is a hybrid's on the slab, corrected to the named method on a cluster that is cut from it, and so isn't independent of that hybrid's."], "members": [{"member": "HCl", "r²SCAN+rVV10": 1.39, "CCSD(T) on a cluster": 1.69, "HSE06-D3(BJ)": 1.51, "rev-vdW-DF2": 1.33, "RPBE": 1.61, "ωB97M-V on a cluster": 1.61}, {"member": "H₂O", "r²SCAN+rVV10": 1.35, "CCSD(T) on a cluster": 1.51, "HSE06-D3(BJ)": 1.38, "rev-vdW-DF2": 1.34, "RPBE": 1.45, "ωB97M-V on a cluster": 1.4}], "agreement": {"margin": 0.03, "all methods but CCSD(T) on a cluster and RPBE and ωB97M-V on a cluster": {"on_each_member's_sign": {"agree": 2, "disagree": 0}, "on_each_pair's_order": {"agree": 0, "disagree": 0, "too_close_to_tell": 1}}, "all methods": {"on_each_member's_sign": {"agree": 2, "disagree": 0}, "on_each_pair's_order": {"agree": 0, "disagree": 0, "too_close_to_tell": 1}}, "HSE06-D3(BJ) against r²SCAN+rVV10": {"on_each_member's_sign": {"agree": 2, "disagree": 0}, "on_each_pair's_order": {"agree": 1, "disagree": 0}, "mean_difference": 0.075, "mean_absolute_difference_as_percent_of_the_mean_size": 5.5, "mean_absolute_difference_in_changes_between_members_as_percent_of_their_mean_size": 225.0}, "rev-vdW-DF2 against r²SCAN+rVV10": {"on_each_member's_sign": {"agree": 2, "disagree": 0}, "on_each_pair's_order": {"agree": 0, "disagree": 0, "too_close_to_tell": 1}, "mean_difference": -0.035, "mean_absolute_difference_as_percent_of_the_mean_size": 2.6, "mean_absolute_difference_in_changes_between_members_as_percent_of_their_mean_size": 125.0}, "CCSD(T) on a cluster against r²SCAN+rVV10": {"on_each_member's_sign": {"agree": 2, "disagree": 0}, "on_each_pair's_order": {"agree": 1, "disagree": 0}, "mean_difference": 0.23, "mean_absolute_difference_as_percent_of_the_mean_size": 16.8, "mean_absolute_difference_in_changes_between_members_as_percent_of_their_mean_size": 350.0}, "RPBE against r²SCAN+rVV10": {"on_each_member's_sign": {"agree": 2, "disagree": 0}, "on_each_pair's_order": {"agree": 1, "disagree": 0}, "mean_difference": 0.16, "mean_absolute_difference_as_percent_of_the_mean_size": 11.7, "mean_absolute_difference_in_changes_between_members_as_percent_of_their_mean_size": 300.0}, "ωB97M-V on a cluster against r²SCAN+rVV10": {"on_each_member's_sign": {"agree": 2, "disagree": 0}, "on_each_pair's_order": {"agree": 1, "disagree": 0}, "mean_difference": 0.135, "mean_absolute_difference_as_percent_of_the_mean_size": 9.9, "mean_absolute_difference_in_changes_between_members_as_percent_of_their_mean_size": 425.0}}}, {"quantity": "the saddle's energy from the gas, in eV", "methods_and_checks": ["Plane-wave PAW DFT on slabs in VASP 6.6.1, with no zero-point terms. A learned potential proposed the structures, r²SCAN+rVV10 converged them, and any other method is a single point on those. Where 17 saddles from the same search were set against experiments, mostly for small molecules on silicon and metals, r²SCAN+rVV10's energy from the gas was off by 0.38 eV on average (70% of their mean size), and too low in 16. Against seven measured activation energies of eliminations from silanes, halodisilanes and germanes in the gas, r²SCAN+rVV10 with zero-point terms was off by 0.18 eV on average (8%), and missed our mark on the changes between like reactions (0.28 eV off, or about 100% of their mean size). On those molecules ωB97M-V (7%) and CCSD(T) (5%) met our marks. The highest step of one atom's removal didn't predict the measured activation energies of eight whole etches of Si and SiO₂, and missed our mark. Three of those, all by halogens or their atoms, had a stage for which no path to a stable product was found, and the other five were off by 0.8 eV on average (about 80%). These checks, and any counts of repeated searches, are from calculations in our DFT code, another code. The quickest 26 of 28 steps that were searched afresh in both codes had the same sort of outcome, though in one a search found only a part of the path. Their r²SCAN+rVV10 barriers and other energies differed by a mean 0.018 eV (under 2%), and by at most 0.05 eV but for two reaction energies (0.13 and 0.28 eV), whose searches probably found different products. The other 2 weren't compared. RPBE has no dispersion term, so can put a state that dispersion binds, as it does a large adsorbed molecule, far too high. The methods' agreement is therefore also counted without it. A value “on a cluster” is a hybrid's on the slab, corrected to the named method on a cluster that is cut from it, and so isn't independent of that hybrid's."], "members": [{"member": "HCl", "r²SCAN+rVV10": 1.07, "CCSD(T) on a cluster": 1.4, "HSE06-D3(BJ)": 1.16, "rev-vdW-DF2": 1.01, "RPBE": 1.56, "ωB97M-V on a cluster": 1.31}, {"member": "H₂O", "r²SCAN+rVV10": 0.96, "CCSD(T) on a cluster": 1.18, "HSE06-D3(BJ)": 1.01, "rev-vdW-DF2": 0.97, "RPBE": 1.31, "ωB97M-V on a cluster": 1.05}], "agreement": {"margin": 0.03, "all methods but CCSD(T) on a cluster and RPBE and ωB97M-V on a cluster": {"on_each_member's_sign": {"agree": 2, "disagree": 0}, "on_each_pair's_order": {"agree": 1, "disagree": 0}}, "all methods": {"on_each_member's_sign": {"agree": 2, "disagree": 0}, "on_each_pair's_order": {"agree": 1, "disagree": 0}}, "HSE06-D3(BJ) against r²SCAN+rVV10": {"on_each_member's_sign": {"agree": 2, "disagree": 0}, "on_each_pair's_order": {"agree": 1, "disagree": 0}, "mean_difference": 0.07, "mean_absolute_difference_as_percent_of_the_mean_size": 6.9, "mean_absolute_difference_in_changes_between_members_as_percent_of_their_mean_size": 36.4}, "rev-vdW-DF2 against r²SCAN+rVV10": {"on_each_member's_sign": {"agree": 2, "disagree": 0}, "on_each_pair's_order": {"agree": 1, "disagree": 0}, "mean_difference": -0.025, "mean_absolute_difference_as_percent_of_the_mean_size": 3.4, "mean_absolute_difference_in_changes_between_members_as_percent_of_their_mean_size": 63.6}, "CCSD(T) on a cluster against r²SCAN+rVV10": {"on_each_member's_sign": {"agree": 2, "disagree": 0}, "on_each_pair's_order": {"agree": 1, "disagree": 0}, "mean_difference": 0.275, "mean_absolute_difference_as_percent_of_the_mean_size": 27.1, "mean_absolute_difference_in_changes_between_members_as_percent_of_their_mean_size": 100.0}, "RPBE against r²SCAN+rVV10": {"on_each_member's_sign": {"agree": 2, "disagree": 0}, "on_each_pair's_order": {"agree": 1, "disagree": 0}, "mean_difference": 0.42, "mean_absolute_difference_as_percent_of_the_mean_size": 41.4, "mean_absolute_difference_in_changes_between_members_as_percent_of_their_mean_size": 127.3}, "ωB97M-V on a cluster against r²SCAN+rVV10": {"on_each_member's_sign": {"agree": 2, "disagree": 0}, "on_each_pair's_order": {"agree": 1, "disagree": 0}, "mean_difference": 0.165, "mean_absolute_difference_as_percent_of_the_mean_size": 16.3, "mean_absolute_difference_in_changes_between_members_as_percent_of_their_mean_size": 136.4}}}, {"quantity": "the adsorption energy, in eV", "methods_and_checks": ["Plane-wave PAW DFT on slabs in VASP 6.6.1, with no zero-point terms. A learned potential proposed the structures, r²SCAN+rVV10 converged them, and any other method is a single point on those. Where 17 saddles from the same search were set against experiments, mostly for small molecules on silicon and metals, r²SCAN+rVV10's energy from the gas was off by 0.38 eV on average (70% of their mean size), and too low in 16. Against seven measured activation energies of eliminations from silanes, halodisilanes and germanes in the gas, r²SCAN+rVV10 with zero-point terms was off by 0.18 eV on average (8%), and missed our mark on the changes between like reactions (0.28 eV off, or about 100% of their mean size). On those molecules ωB97M-V (7%) and CCSD(T) (5%) met our marks. The highest step of one atom's removal didn't predict the measured activation energies of eight whole etches of Si and SiO₂, and missed our mark. Three of those, all by halogens or their atoms, had a stage for which no path to a stable product was found, and the other five were off by 0.8 eV on average (about 80%). These checks, and any counts of repeated searches, are from calculations in our DFT code, another code. The quickest 26 of 28 steps that were searched afresh in both codes had the same sort of outcome, though in one a search found only a part of the path. Their r²SCAN+rVV10 barriers and other energies differed by a mean 0.018 eV (under 2%), and by at most 0.05 eV but for two reaction energies (0.13 and 0.28 eV), whose searches probably found different products. The other 2 weren't compared. RPBE has no dispersion term, so can put a state that dispersion binds, as it does a large adsorbed molecule, far too high. The methods' agreement is therefore also counted without it. A value “on a cluster” is a hybrid's on the slab, corrected to the named method on a cluster that is cut from it, and so isn't independent of that hybrid's."], "members": [{"member": "HCl", "r²SCAN+rVV10": -0.32, "CCSD(T) on a cluster": -0.29, "HSE06-D3(BJ)": -0.34, "rev-vdW-DF2": -0.32, "RPBE": -0.05, "ωB97M-V on a cluster": -0.3}, {"member": "H₂O", "r²SCAN+rVV10": -0.39, "CCSD(T) on a cluster": -0.33, "HSE06-D3(BJ)": -0.37, "rev-vdW-DF2": -0.37, "RPBE": -0.14, "ωB97M-V on a cluster": -0.35}], "agreement": {"margin": 0.03, "all methods but CCSD(T) on a cluster and RPBE and ωB97M-V on a cluster": {"on_each_member's_sign": {"agree": 2, "disagree": 0}, "on_each_pair's_order": {"agree": 0, "disagree": 0, "too_close_to_tell": 1}}, "all methods": {"on_each_member's_sign": {"agree": 2, "disagree": 0}, "on_each_pair's_order": {"agree": 0, "disagree": 0, "too_close_to_tell": 1}}, "HSE06-D3(BJ) against r²SCAN+rVV10": {"on_each_member's_sign": {"agree": 2, "disagree": 0}, "on_each_pair's_order": {"agree": 0, "disagree": 0, "too_close_to_tell": 1}, "mean_difference": 0.0, "mean_absolute_difference_as_percent_of_the_mean_size": 5.6, "mean_absolute_difference_in_changes_between_members_as_percent_of_their_mean_size": 57.1}, "rev-vdW-DF2 against r²SCAN+rVV10": {"on_each_member's_sign": {"agree": 2, "disagree": 0}, "on_each_pair's_order": {"agree": 1, "disagree": 0}, "mean_difference": 0.01, "mean_absolute_difference_as_percent_of_the_mean_size": 2.8, "mean_absolute_difference_in_changes_between_members_as_percent_of_their_mean_size": 28.6}, "CCSD(T) on a cluster against r²SCAN+rVV10": {"on_each_member's_sign": {"agree": 2, "disagree": 0}, "on_each_pair's_order": {"agree": 1, "disagree": 0}, "mean_difference": 0.045, "mean_absolute_difference_as_percent_of_the_mean_size": 12.7, "mean_absolute_difference_in_changes_between_members_as_percent_of_their_mean_size": 42.9}, "RPBE against r²SCAN+rVV10": {"on_each_member's_sign": {"agree": 2, "disagree": 0}, "on_each_pair's_order": {"agree": 1, "disagree": 0}, "mean_difference": 0.26, "mean_absolute_difference_as_percent_of_the_mean_size": 73.2, "mean_absolute_difference_in_changes_between_members_as_percent_of_their_mean_size": 28.6}, "ωB97M-V on a cluster against r²SCAN+rVV10": {"on_each_member's_sign": {"agree": 2, "disagree": 0}, "on_each_pair's_order": {"agree": 1, "disagree": 0}, "mean_difference": 0.03, "mean_absolute_difference_as_percent_of_the_mean_size": 8.5, "mean_absolute_difference_in_changes_between_members_as_percent_of_their_mean_size": 28.6}}}, {"quantity": "the reaction energy, in eV", "methods_and_checks": ["Plane-wave PAW DFT on slabs in VASP 6.6.1, with no zero-point terms. A learned potential proposed the structures, r²SCAN+rVV10 converged them, and any other method is a single point on those. Where 17 saddles from the same search were set against experiments, mostly for small molecules on silicon and metals, r²SCAN+rVV10's energy from the gas was off by 0.38 eV on average (70% of their mean size), and too low in 16. Against seven measured activation energies of eliminations from silanes, halodisilanes and germanes in the gas, r²SCAN+rVV10 with zero-point terms was off by 0.18 eV on average (8%), and missed our mark on the changes between like reactions (0.28 eV off, or about 100% of their mean size). On those molecules ωB97M-V (7%) and CCSD(T) (5%) met our marks. The highest step of one atom's removal didn't predict the measured activation energies of eight whole etches of Si and SiO₂, and missed our mark. Three of those, all by halogens or their atoms, had a stage for which no path to a stable product was found, and the other five were off by 0.8 eV on average (about 80%). These checks, and any counts of repeated searches, are from calculations in our DFT code, another code. The quickest 26 of 28 steps that were searched afresh in both codes had the same sort of outcome, though in one a search found only a part of the path. Their r²SCAN+rVV10 barriers and other energies differed by a mean 0.018 eV (under 2%), and by at most 0.05 eV but for two reaction energies (0.13 and 0.28 eV), whose searches probably found different products. The other 2 weren't compared. RPBE has no dispersion term, so can put a state that dispersion binds, as it does a large adsorbed molecule, far too high. The methods' agreement is therefore also counted without it. A value “on a cluster” is a hybrid's on the slab, corrected to the named method on a cluster that is cut from it, and so isn't independent of that hybrid's."], "members": [{"member": "HCl", "r²SCAN+rVV10": -0.8, "CCSD(T) on a cluster": -0.74, "HSE06-D3(BJ)": -0.61, "rev-vdW-DF2": -0.69, "RPBE": -0.98, "ωB97M-V on a cluster": -0.79}, {"member": "H₂O", "r²SCAN+rVV10": -0.81, "CCSD(T) on a cluster": -0.79, "HSE06-D3(BJ)": -0.56, "rev-vdW-DF2": -0.68, "RPBE": -0.92, "ωB97M-V on a cluster": -0.81}], "agreement": {"margin": 0.03, "all methods but CCSD(T) on a cluster and RPBE and ωB97M-V on a cluster": {"on_each_member's_sign": {"agree": 2, "disagree": 0}, "on_each_pair's_order": {"agree": 0, "disagree": 0, "too_close_to_tell": 1}}, "all methods": {"on_each_member's_sign": {"agree": 2, "disagree": 0}, "on_each_pair's_order": {"agree": 0, "disagree": 1}}, "HSE06-D3(BJ) against r²SCAN+rVV10": {"on_each_member's_sign": {"agree": 2, "disagree": 0}, "on_each_pair's_order": {"agree": 0, "disagree": 0, "too_close_to_tell": 1}, "mean_difference": 0.22, "mean_absolute_difference_as_percent_of_the_mean_size": 27.3, "mean_absolute_difference_in_changes_between_members_as_percent_of_their_mean_size": null}, "rev-vdW-DF2 against r²SCAN+rVV10": {"on_each_member's_sign": {"agree": 2, "disagree": 0}, "on_each_pair's_order": {"agree": 0, "disagree": 0, "too_close_to_tell": 1}, "mean_difference": 0.12, "mean_absolute_difference_as_percent_of_the_mean_size": 14.9, "mean_absolute_difference_in_changes_between_members_as_percent_of_their_mean_size": null}, "CCSD(T) on a cluster against r²SCAN+rVV10": {"on_each_member's_sign": {"agree": 2, "disagree": 0}, "on_each_pair's_order": {"agree": 0, "disagree": 0, "too_close_to_tell": 1}, "mean_difference": 0.04, "mean_absolute_difference_as_percent_of_the_mean_size": 5.0, "mean_absolute_difference_in_changes_between_members_as_percent_of_their_mean_size": null}, "RPBE against r²SCAN+rVV10": {"on_each_member's_sign": {"agree": 2, "disagree": 0}, "on_each_pair's_order": {"agree": 0, "disagree": 0, "too_close_to_tell": 1}, "mean_difference": -0.145, "mean_absolute_difference_as_percent_of_the_mean_size": 18.0, "mean_absolute_difference_in_changes_between_members_as_percent_of_their_mean_size": null}, "ωB97M-V on a cluster against r²SCAN+rVV10": {"on_each_member's_sign": {"agree": 2, "disagree": 0}, "on_each_pair's_order": {"agree": 0, "disagree": 0, "too_close_to_tell": 1}, "mean_difference": 0.005, "mean_absolute_difference_as_percent_of_the_mean_size": 0.6, "mean_absolute_difference_in_changes_between_members_as_percent_of_their_mean_size": null}}}]}